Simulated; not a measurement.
{"formula": "ScTi3Sb2", "space_group": "I4mm", "property": "magnetic ground state among collinear orders", "method": {"name": "r²SCAN", "program": "dft", "known_error": "On metals with no moment on V to Ni or in an f shell in our tests, it told rightly whether a magnet has a net moment or is an antiferromagnet in 4 of 7, gave moments to 7 of 18 that have no magnetic order, and made weak magnets' moments several times too large. Its competing phases and elements may have used any of our builds. Put on one zero, their energies agreed within 0.13 meV per atom in nine of ten, but about one magnetic run in fifty ended in another state."}, "notes": ["The moments are spins alone, and a site's is that within a sphere whose radius is about 0.4 of its atom's shortest bond.", "A label such as Ti1 counts that element's sites, in the structure's order.", "The values with spin–orbit coupling rest on a further run, with no atom moved and the spins started along c. All the others leave it out.", "The polarisation is averaged over about 0.1 eV.", "r²SCAN can give a metal moments that are too large, or that the real one lacks, and can choose the wrong order."], "caution": "Some of these results are doubtful; see the notes after them.", "values": {"magnetic_order": "ferrimagnetic", "kind_of_order_is_decided_in_this_method": false, "net_moment_μB_per_formula_unit": 1.18, "magnetisation_T": 0.11, "site_moments_μB": {"Sc": 0.04, "Ti1": -0.57, "Ti2": 0.72}, "spin_polarisation_at_fermi_level_percent": 7, "with_spin_orbit": {"sizes_of_spin_moments_μB": {"Ti": {"from": 0.51, "to": 0.74}}, "net_spin_moment_μB_per_formula_unit": 1.29}, "without_it_on_the_same_k_points": {"sizes_of_spin_moments_μB": {"Ti": {"from": 0.51, "to": 0.74}}, "net_spin_moment_μB_per_formula_unit": 1.3}, "list_of_orders": [{"order": "the ground state's order (spins opposed in none of the Ti2–Ti2 pairs at 2.83 Å, all of the Ti1–Ti2 pairs at 3.17 Å, all at 5.42 Å and none of the Ti2–Ti2 pairs at 7.50 Å)", "energy_meV_per_magnetic_atom": 0}, {"order": "spins opposed in none of the Ti2–Ti2 pairs at 2.83 Å, all of the Ti1–Ti2 pairs at 3.17 Å, none at 5.42 Å and all of the Ti2–Ti2 pairs at 7.50 Å", "energy_meV_per_magnetic_atom": 0.0}, {"order": "spins opposed in half of the Ti2–Ti2 pairs at 2.83 Å, half of the Ti1–Ti2 pairs at 3.17 Å, half at 5.42 Å and all of the Ti2–Ti2 pairs at 7.50 Å", "energy_meV_per_magnetic_atom": 5.0}]}, "structure": {"cell": {"a": 4.008, "c": 14.993}, "sites": [["Sc", "2a", 0, 0, 0], ["Ti", "2a", 0, 0, 0.3398], ["Ti", "4b", 0, 0.5, 0.1758], ["Sb", "2a", 0, 0, 0.5351], ["Sb", "2a", 0, 0, 0.8108]], "relaxed_in": "r²SCAN", "starting_structure": "a calculated one from the Open Quantum Materials Database"}, "ground_state": {"method": "r²SCAN", "program": "dft", "energy_above_hull_meV_per_atom": 16}, "notes_on_the_results": {"notes": ["By their coarse meshes of k-points, the list's energies can be several meV off.", "The magnetic order is undecided, since the lowest states are too close to rank with confidence. One of them has opposed spins and no net moment, and the values are for another. Spins are parallel out to 2.83 Å, and opposed in all of the Ti1–Ti2 pairs at 3.17 Å and in none of the Ti1–Ti1 pairs at 4.01 Å.", "This is the lowest state found from 11 collinear starts. The list's distances and energies, per Ti, are from rougher runs with fewer k-points, on the structure relaxed from parallel spins. Some spins of a parallel start turned over by themselves, so there is no relaxed parallel state to compare with. The list leaves out further states, from +6.4 up."]}}